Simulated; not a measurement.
{"formula": "Sn3N4", "space_group": "Fd-3m", "property": "the elastic constants, and the bulk, shear and Young's moduli", "method": {"name": "small strains, starting from the crystal as relaxed in rVV10", "program": "VASP 6.6.1", "run_in": "rVV10", "as_run": ["VASP strained the relaxed crystal, in rVV10."], "in_general": "The cell is strained slightly along each independent direction, its atoms are relaxed, and the elastic constants are read from the stresses, in the ground state's own method and magnetic order. The moduli are Hill's means for a dense polycrystal at 0 K. They say how a perfect crystal gives at first, and nothing of when it yields or breaks. Our DFT code, VASP or ABINIT gives the forces and stresses, and our own scripts fit the constants to them. Outside our DFT code they also relax the atoms, and they correct VASP's stress for its cutoff."}, "notes": ["VASP strained the relaxed crystal, in rVV10."], "structure": {"origin_choice": 2, "cell": {"a": 9.206}, "sites": [["Sn", "8a", 0.125, 0.125, 0.125], ["Sn", "16d", 0.5, 0.5, 0.5], ["N", "32e", 0.2592, 0.2592, 0.2592]], "relaxed_in": "rVV10", "starting_structure": "a calculated one from the Materials Project"}, "values": {"bulk_modulus_in_GPa": 149, "shear_modulus_in_GPa": 90, "Young's_modulus_in_GPa": 224}, "notes_on_the_results": {"notes": ["Elastic constants in GPa (atoms relaxed under strains of about 2%): C₁₁ = 228, C₁₂ = 110, C₄₄ = 119.", "A polycrystal, by Hill's mean: bulk modulus 149 GPa, shear modulus 89.7 GPa, Young's modulus 224 GPa, Poisson's ratio 0.25."]}, "run_times": {"this_calculation": ["The learned potential PET-OMat, finite-difference Hessian to precondition DFT's relaxation, 2 runs (14 atoms): 8 s each on 4 vCPUs (Intel Xeon).", "VASP, rVV10 relaxation in a fixed cell for the elastic constants, 2 runs (14 atoms, 9×9×9 k-mesh, 3 steps): 17 to 18 min each on 16 vCPUs (AMD EPYC).", "Together these used 9.5 vCPU-hours."]}}